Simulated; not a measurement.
{"formula": "RbMoO2(AsO4)", "space_group": "Fddd", "property": "effective masses", "method": {"name": "r²SCAN without spin–orbit coupling or phonons, as the bare bands' conductivity masses, averaged over each edge's carriers at 300 K", "program": "The DFT code and BoltzTraP2 26.3.1", "known_error": "We have no test on bands as narrow as its holes', whose masses depend strongly on the functional, and whose real carriers often hop as small polarons, while in our tests the electrons' masses of 12 semiconductors were 8% off HSE06's."}, "notes": ["A carrier's mass is the harmonic mean over directions.", "The distance to the next band is the least at one k-point, among the states within 0.1 eV of the edge.", "A density-of-states mass gives the effective density of states at 300 K, and can lie under the conductivity mass where a band isn't parabolic.", "The remaining notes are on the crystal's structure and ground state.", "In a wide-gap oxide of Ti, V, Nb, Ta, Mo or W, the gap in r²SCAN is typically 0 to 15% below the measured edge of absorption, by our tests."], "structure": {"origin_choice": 2, "cell": {"a": 11.111, "b": 12.814, "c": 16.32}, "sites": [["Rb", "16e", 0.3247, 0.125, 0.125], ["Mo", "16f", 0.125, 0.4032, 0.125], ["As", "16g", 0.125, 0.125, 0.4959], ["O", "32h", 0.029, 0.0623, 0.43], ["O", "32h", 0.0525, 0.0345, 0.7005], ["O", "32h", 0.073, 0.3186, 0.1972]], "relaxed_in": "r²SCAN", "starting_structure": "a measured one from the Crystallography Open Database"}, "values": {"electron_mass_mₑ": 1.6, "electron_masses_by_direction_mₑ": {"along a": 0.99, "along c": 2.0, "along b": 2.7}, "electron_density_of_states_mass_mₑ": 1.7, "effective_density_of_conduction_states_at_300_K_per_cm3": 5.5e+19, "conduction_bottom_at": "Γ", "distance_to_the_next_conduction_band_eV": 0.37, "hole_mass_mₑ": 11, "hole_masses_by_direction_mₑ": {"along c": 8.4, "along b": 11, "along a": 14}, "hole_density_of_states_mass_mₑ": 6.5, "effective_density_of_valence_states_at_300_K_per_cm3": 4.2e+20, "valence_top_at": "Γ", "distance_to_the_next_valence_band_eV": 0.0}, "ground_state": {"method": "r²SCAN", "program": "dft", "energy_above_hull_meV_per_atom": 0, "magnetic_order": "none"}, "run_times": {"this_property": ["r²SCAN single point with band energies, 5 runs (36 atoms, 16 k-points): from 16 s (bands at 24 k-points) to 1.9 min (bands at 320 k-points) on 16 vCPUs (AMD EPYC), summing to 5.5 min.", "BoltzTraP2, band interpolation and Boltzmann transport (36 atoms, 11 bands, 387 irreducible k-points): 6 s on 4 vCPUs (AMD EPYC).", "Together these used 89 vCPU-minutes."]}}